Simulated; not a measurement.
{"formula": "HfTiAs2Te2", "space_group": "Imm2", "property": "orbital make-up of the electronic states", "method": {"name": "r²SCAN, with Löwdin's projections of the states", "program": "our DFT code", "known_error": "In our tests on 61 crystals, our DFT code and VASP agreed within 0.05 eV on a centre and 1 point on a share nine times in ten, but another choice of orbitals often changes a share by 10 to 60% of itself, and typically moves a centre by 0.1 eV, or by 0.3 for an early metal's d and 0.7 for a metal's p."}, "notes": ["Our DFT code projects the states on free atoms' orbitals, made orthogonal by Löwdin's method, and our own script averages over energy, so counts and shares are approximate.", "A shell's centre is the mean energy of the middle 80% of its filled states, over all its element's atoms, and its marks are the means around their 10% and 90% points. Its count includes its share of the bonds, so a formally empty shell has one too.", "Energies are from the Fermi level, and states are counted down to −17 eV. A shell may have gaps between its marks, so its centre is a mean and needn't be a level. Weight in a distant band can pull a mark far out, and the centre too.", "Densities of states are of both spins, and are converged to about 5%, except beside narrow peaks and in dips. Those at the Fermi level are averaged over about 0.1 eV, so beside a steep edge they take in its tail.", "The rest of the states lies in shells that aren't named, such as most elements' outer s, or in no orbital, as between the atoms. Most metals' empty p shells aren't projected on, so their neighbours' counts and shares take in part of that weight.", "These states are calculated without spin–orbit coupling, which would split Hf 5d and Te 5p."], "values": {"filled_shells": {"Hf 5d": {"electrons_per_atom": 3.1, "centre_eV": -2.91, "lower_mark_eV": null, "upper_mark_eV": -0.7}, "Ti 3d": {"electrons_per_atom": 2.9, "centre_eV": -1.94, "lower_mark_eV": -5.8, "upper_mark_eV": -0.5}, "As 4s": {"electrons_per_atom": 1.7, "centre_eV": -11.0, "lower_mark_eV": -12.9, "upper_mark_eV": -6.4}, "As 4p": {"electrons_per_atom": 3.6, "centre_eV": -3.2, "lower_mark_eV": -7.0, "upper_mark_eV": -1.2}, "Te 5s": {"electrons_per_atom": 1.8, "centre_eV": -11.54, "lower_mark_eV": -12.9, "upper_mark_eV": -8.1}, "Te 5p": {"electrons_per_atom": 4.2, "centre_eV": -3.22, "lower_mark_eV": -5.8, "upper_mark_eV": -1.2}}, "states_at_the_fermi_level_per_eV_per_atom": 0.12, "mean_states_per_eV_per_atom_in_ranges_from_the_fermi_level": {"−1.5 to 0 eV": 0.53, "−0.3 to 0 eV": 0.17, "0 to 0.3 eV": 0.13, "0 to 1.5 eV": 0.45}, "shares_at_the_fermi_level_percent": {"Te 5p": 30, "Ti 3d": 29, "As 4p": 19, "Hf 5d": 18, "As 4s": 1, "the rest": 2}, "states_at_the_fermi_level_per_eV_per_atom_of_its_element": {"Hf 5d": 0.12, "Ti 3d": 0.21, "As 4s": 0.004, "As 4p": 0.069, "Te 5s": 0.001, "Te 5p": 0.11}}, "structure": {"cell": {"a": 3.658, "b": 5.338, "c": 13.165}, "sites": [["Hf", "2a", 0, 0, 0], ["Ti", "2a", 0, 0, 0.237], ["As", "4d", 0, 0.2447, 0.623], ["Te", "2b", 0, 0.5, 0.3252], ["Te", "2b", 0, 0.5, 0.9042]], "relaxed_in": "r²SCAN", "starting_structure": "a calculated one from the Open Quantum Materials Database"}, "ground_state": {"method": "r²SCAN", "program": "our DFT code", "energy_above_hull_meV_per_atom": 33, "magnetic_order": "none"}, "notes_on_the_results": {"notes": ["Part of Hf 5d lies far down, among the s bands, which pull its lower mark down to −9.3 eV, so that isn't given as a value.", "Within 1.5 eV of the Fermi level the density of states, per eV and atom and averaged over about 0.1 eV, is highest (1.12) at the upper end of that range. Within 1.5 eV of the Fermi level it is lowest (0.11) at +0.05 eV."]}, "run_times": {"this_property": ["Our DFT code, r²SCAN single point with density of states (6 atoms, 10×10×10 k-mesh, 19×19×19 k-mesh for the density of states): 67 s on 16 vCPUs (AMD EPYC)."]}}